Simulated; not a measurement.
{"formula": "FrLiZnS2", "space_group": "I-4m2", "property": "orbital make-up of the electronic states", "method": {"name": "r²SCAN, with Löwdin's projections of the states", "program": "our DFT code", "known_error": "In our tests on 61 crystals, our DFT code and VASP agreed within 0.05 eV on a centre and 1 point on a share nine times in ten, but another choice of orbitals often changes a share by 10 to 60% of itself, and typically moves a centre by 0.1 eV, or by 0.3 for an early metal's d and 0.7 for a metal's p."}, "notes": ["Our DFT code projects the states on free atoms' orbitals, made orthogonal by Löwdin's method, and our own script averages over energy, so counts and shares are approximate.", "A shell's centre is the mean energy of the middle 80% of its filled states, over all its element's atoms, and its marks are the means around their 10% and 90% points. Its count includes its share of the bonds, so a formally empty shell has one too.", "In our tests against measurement (in arXiv:1505.05245 and arXiv:2007.11150), r²SCAN put the d states of Zn and Cd 1.6 to 3.2 eV too high.", "Energies are from the valence-band top, and states are counted down to −17 eV. A shell may have gaps between its marks, so its centre is a mean and needn't be a level. Weight in a distant band can pull a mark far out, and the centre too.", "The shares of the highest filled and the lowest empty state are means over any states that are degenerate with them. Those within 0.3 eV can differ, since a flatter band nearby can outweigh that state.", "The values leave out spin–orbit coupling.", "The remaining notes are on the crystal's structure and ground state.", "Nearly all the compounds of Fr from which the hull is built are copies of like elements' compounds, so a missing competing phase is likelier than usual.", "The gap in r²SCAN is typically 20 to 30% too narrow, by our tests."], "caution": "Some of these results are doubtful; see the notes after them.", "values": {"filled_shells": {"Zn 3d": {"electrons_per_atom": 10.0, "centre_eV": -5.82, "lower_mark_eV": -6.0, "upper_mark_eV": -5.4}, "S 3p": {"electrons_per_atom": 5.3, "centre_eV": -1.45, "lower_mark_eV": -3.9, "upper_mark_eV": -0.3}}, "shares_within_0.3_eV_of_the_valence_band_top_percent": {"S 3p": 93, "Zn 3d": 4, "the rest": 3}, "shares_within_0.3_eV_of_the_conduction_band_bottom_percent": {"S 3p": 10, "the rest": 89}, "shares_of_the_highest_filled_state_percent": {"S 3p": 93, "Zn 3d": 4, "the rest": 3}, "shares_of_the_lowest_empty_state_percent": {"S 3p": 6, "the rest": 94}}, "structure": {"cell": {"a": 4.074, "c": 14.397}, "sites": [["Fr", "2a", 0, 0, 0], ["Li", "2c", 0, 0.5, 0.25], ["Zn", "2d", 0, 0.5, 0.75], ["S", "4e", 0, 0, 0.3389]], "relaxed_in": "r²SCAN", "starting_structure": "a guess, made by putting other elements into another crystal's structure, with its cell estimated from like compounds, by learned potentials and a fit to DFT's volumes"}, "ground_state": {"method": "r²SCAN", "program": "our DFT code", "energy_above_hull_meV_per_atom": 0, "magnetic_order": "none"}, "notes_on_the_results": {"notes": ["The rest of the states lies in shells that aren't named, such as most elements' outer s, or in no orbital, as between the atoms. At the conduction-band bottom it is so large that the named shells are a poor description. Most metals' empty p shells aren't projected on, so their neighbours' counts and shares take in part of that weight."]}, "run_times": {"this_property": ["Our DFT code, r²SCAN single point with density of states (5 atoms, 7×7×7 k-mesh, 14×14×14 k-mesh for the density of states): 21 s on 4 vCPUs (AMD EPYC)."]}}